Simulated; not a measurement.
{"formula": "Ni2TaAl", "space_group": "Fm-3m", "property": "relaxed structure and ground state", "method": {"name": "B3LYP", "program": "dft", "in_general": "The crystal is relaxed with density functional theory in a plane-wave PAW code, using B3LYP, a hybrid functional that was fitted to molecules, with a fifth of exact exchange, with spin. DFT starts from a learned potential's guess (PET-MAD or PET-OMat) where that lies near the starting structure, and from the starting structure too where the guess goes far. A few collinear magnetic orders are tried wherever a moment survives, and the relaxation keeps the starting symmetry unless such an order lowers it. All this is at 0 K, for perfectly ordered crystals, without zero-point energy, spin–orbit coupling, a Hubbard U or long-range dispersion forces. Here r²SCAN relaxes each crystal first and searches its magnetic orders. B3LYP then relaxes it again on a coarser k-mesh, and its energy is corrected to the usual mesh by the change that r²SCAN shows between the two. In HSE06, where we tested it, that leaves an error of about 2 meV per atom in an insulator, and up to 20 in a metal. Where both functionals give a crystal no moments and a gap of over 0.15 eV, and r²SCAN shows that the coarser mesh displaces its structure, that is corrected in the same way.", "caveats": ["Elemental Ni's magnetic order and energy are in doubt, since its d orbitals have several states. In our tests in HSE06, a ferromagnet of lower symmetry lay 0.05 eV per atom below the cubic one that was compared."]}, "notes": ["B3LYP began from r²SCAN's result, and ran on a coarser k-mesh. Its energy is corrected to the usual mesh by the change that r²SCAN shows between the two, which in a metal leaves it uncertain by 5 to 20 meV per atom.", "Elemental Ni's magnetic order and energy are in doubt, since its d orbitals have several states. In our tests in HSE06, a ferromagnet of lower symmetry lay 0.05 eV per atom below the cubic one that was compared."], "values": {"volume_Å3_per_atom": 13.44, "density_g_per_cm3": 10.04, "formation_energy_eV_per_atom": -0.52, "band_gap_eV": 0.0, "magnetic_order": "none"}, "structure": {"cell": {"a": 5.992}, "sites": [["Ni", "8c", 0.25, 0.25, 0.25], ["Ta", "4a", 0, 0, 0], ["Al", "4b", 0.5, 0.5, 0.5]], "relaxed_in": "B3LYP", "starting_structure": "a calculated one from the Materials Project", "before_relaxation": {"space_group": "Fm-3m", "cell": {"a": 5.935}, "sites": [["Ni", "8c", 0.25, 0.25, 0.25], ["Ta", "4a", 0, 0, 0], ["Al", "4b", 0.5, 0.5, 0.5]]}}, "notes_on_the_results": {"notes": ["Relaxed Ni₂TaAl: space group Fm-3m, 4 atoms in the primitive cell, 13.44 Å³ per atom, 10.04 g/cm³", "Neighbours: Ni has 4 Ta at 2.59 Å, 4 Al at 2.59 Å and 6 Ni at 3.00 Å. Ta has 8 Ni at 2.59 Å and 6 Al at 3.00 Å. Al has 8 Ni at 2.59 Å and 6 Ta at 3.00 Å.", "Formation energy: −0.520 eV per atom, from ferromagnetic fcc Ni (space group Fm-3m), bcc Ta (space group Im-3m) and fcc Al (space group Fm-3m).", "Magnetism: no moments. No lower state with moments came from a search in r²SCAN, or from a start with high spins in B3LYP.", "r²SCAN had relaxed the crystal to 13.07 Å³ per atom.", "Band gap (B3LYP): none, so it is a metal."]}, "run_times": {"this_calculation": ["r²SCAN single point, 13 runs: from 3 s (4 atoms, 9×9×9 k-mesh, light settings) to 20 s (4 atoms, 16×16×16 k-mesh) on 4 vCPUs, summing to 92 s.", "r²SCAN relaxation, 2 runs (4 atoms, 5 steps): 10 s (9×9×9 k-mesh) and 11 s (16×16×16 k-mesh) on 4 vCPUs.", "B3LYP single point, 3 runs (4 atoms, 432 k-points): from 16 s to 45 s (spin-polarised) on 16 vCPUs (AMD EPYC), summing to 1.7 min.", "B3LYP relaxation (4 atoms, 432 k-points, 4 steps): 39 s on 16 vCPUs (AMD EPYC).", "Together these used 45 vCPU-minutes."]}}